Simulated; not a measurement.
{"formula": "AgMnF6", "space_group": "P-1", "property": "lattice thermal conductivity", "of": {"temperature_K": 300}, "method": {"name": "the phonons' Boltzmann equation with three-phonon, four-phonon and isotope scattering but none by spins, and wave-like tunnelling between branches, on forces from r²SCAN+U", "program": "The DFT code, phono3py 4.13 and FourPhonon 1.3, with our own scripts for the force constants", "known_error": "In our test of r²SCAN near 300 K on 44 crystals that are bonded in three dimensions, it lay typically 13% above single crystals' measured values and 50% above polycrystals', and one in ten was off by a factor of 2. None of those was a metal or a magnet, or held hydrogen."}, "notes": ["The crystal is taken as perfectly ordered, and any mixing of its elements on one kind of site, as in a solid solution, would usually lower the conductivity, and greatly if their masses differ widely.", "The conductivity is a mean over directions, for the perfect lattice as it is at 0 K, whether or not that survives to this temperature.", "The force constants were fitted to the forces in 178 randomly displaced supercells, with Born charges found by perturbation theory with PBEsol+U, on the crystal as relaxed in that, with a U of 5 eV on Ag and 3.9 eV on Mn.", "The forces are those of the ferrimagnetic state that was calculated, at 0 K. Heat that the spins carry is left out, and so is their scattering of phonons. That scattering would lower the lattice's part, above all where the spins are disordered. In our test at 300 K, MnF₂, MnO and MnTe, and NiO and Fe₂O₃ with a U, came out at 0.7 to 1.4 times their measured conductivities, but Cr₂O₃ at 3.4 times.", "The strongest bonds set the cubic forces' share, which says little of a loosely held atom.", "The carriers' medians are weighted by the heat that each mode carries, and that of the free path needn't be the product of the other two. These medians follow whichever modes still carry the heat, so more scattering can raise them.", "Branches are counted from the lowest at each wavevector.", "The phonons' mesh has 1,331 wavevectors, and a listed mode's share of the heat is that of all its equivalent wavevectors together. The modes nearest Γ also stand for the longer waves that the mesh misses, so their shares, and those of the lowest frequencies, depend on the mesh. The four-phonon rates are sampled at random, so the lifetime and share of a mode that is scattered mostly that way can be far off.", "Tunnelling between branches is in the conductivity, and is left out of the shares of the heat and of the medians.", "An element's sites are numbered in the order in which the structure lists them.", "The heat capacity and the diffusivity too are the vibrations' alone.", "Wavevectors q are in the reciprocal axes of the conventional cell.", "The remaining notes are on the crystal's structure and ground state.", "r²SCAN+U can choose the wrong magnetic order, or give one to a crystal that really has none."], "caution": "The crystal's structure or ground state is in some doubt; see the notes after the results.", "structure": {"cell": {"a": 4.91, "b": 5.148, "c": 5.296, "alpha": 65.93, "beta": 89.32, "gamma": 59.11}, "sites": [["Ag", "1a", 0, 0, 0], ["Mn", "1f", 0.5, 0, 0.5], ["F", "2i", 0.1194, 0.1549, 0.2704], ["F", "2i", 0.2668, 0.1631, 0.7313], ["F", "2i", 0.4484, 0.4024, 0.2884]], "relaxed_in": "r²SCAN+U (U = 1.7 eV on Mn)", "starting_structure": "a calculated one, made by putting other elements into a structure from the Materials Project or the Crystallography Open Database and relaxing it with the learned potential PET-OMat"}, "values": {"conductivity_W_per_m_K": 3.0, "conductivity_by_axis_W_per_m_K": {"a": 3.3, "b": 2.5, "c": 3.6}, "principal_conductivities_W_per_m_K": [2.0, 3.2, 3.7], "isotopically_pure_conductivity_W_per_m_K": 3.0, "conductivity_in_100_nm_grains_W_per_m_K": 2.5, "conductivity_by_axis_within_one_100_nm_grain_W_per_m_K": {"a": 2.8, "b": 2.2, "c": 3.0}, "frequency_below_which_heat_is_carried_in_100_nm_grains_cm-1": {"50%": 55, "90%": 336}, "percent_of_heat_by_the_lowest_three_branches_in_100_nm_grains": 73, "lattice_thermal_diffusivity_mm2_per_s": 1.1, "isochoric_heat_capacity_MJ_per_m3_K": 2.67, "heat_carriers": {"median_free_path_nm": 10, "median_speed_km_per_s": 2.4, "median_lifetime_ps": 4.0, "percent_of_heat_capacity_that_carries_half_the_heat": 2.0}, "frequency_below_which_heat_is_carried_cm-1": {"50%": 50, "90%": 281}, "percent_of_heat_by_frequency_cm-1": {"0 to 100": 79, "100 to 200": 9, "200 to 300": 2, "300 to 400": 3, "400 to 500": 1, "500 to 600": 3, "over 600": 2}, "percent_of_heat_by_branch": {"1": 31, "2": 28, "3": 19, "4": 2, "5": 2, "6": 1, "7 to 24": 17}, "modes_that_carry_the_most_heat": [{"branch": 3, "at": "q = (0, 0, 1/11)", "equivalent_wavevectors": 2, "frequency_cm-1": 26, "speed_km_per_s": 4.2, "lifetime_ps": 26, "percent_of_heat": 1.8}, {"branch": 3, "at": "q = (0, 1/11, 1/11)", "equivalent_wavevectors": 2, "frequency_cm-1": 26, "speed_km_per_s": 4.4, "lifetime_ps": 16, "percent_of_heat": 1.3}, {"branch": 3, "at": "q = (1/11, 1/11, 0)", "equivalent_wavevectors": 2, "frequency_cm-1": 25, "speed_km_per_s": 4.0, "lifetime_ps": 18, "percent_of_heat": 1.2}, {"branch": 1, "at": "q = (1/11, 1/11, 0)", "equivalent_wavevectors": 2, "frequency_cm-1": 12, "speed_km_per_s": 3.2, "lifetime_ps": 26, "percent_of_heat": 1.2}, {"branch": 3, "at": "q = (1/11, 0, 0)", "equivalent_wavevectors": 2, "frequency_cm-1": 26, "speed_km_per_s": 3.9, "lifetime_ps": 17, "percent_of_heat": 1.2}, {"branch": 1, "at": "q = (0, 1/11, 0)", "equivalent_wavevectors": 2, "frequency_cm-1": 9, "speed_km_per_s": 2.0, "lifetime_ps": 64, "percent_of_heat": 1.1}, {"branch": 1, "at": "q = (1/11, 0, 0)", "equivalent_wavevectors": 2, "frequency_cm-1": 16, "speed_km_per_s": 3.4, "lifetime_ps": 21, "percent_of_heat": 1.1}, {"branch": 2, "at": "q = (1/11, 0, −1/11)", "equivalent_wavevectors": 2, "frequency_cm-1": 19, "speed_km_per_s": 2.4, "lifetime_ps": 48, "percent_of_heat": 1.1}], "heat_capacity_weighted_anharmonic_linewidth_percent_of_frequency": 4.0, "cubic_forces_at_classical_thermal_displacements_percent_of_harmonic": 18, "four_phonon_percent_of_heat_carrying_phonons_scattering": 22, "tunnelling_percent_of_conductivity": 10}, "ground_state": {"method": "r²SCAN+U", "program": "dft", "energy_above_hull_meV_per_atom": 0, "magnetic_order": "ferrimagnetic"}, "notes_on_the_results": {"notes": ["The direction of the lowest principal value lies 6° from the normal to a and c.", "The conductivity would be 28% higher without four-phonon scattering, and 1% lower in the relaxation-time approximation.", "Our own correction for the longest sound waves, which phono3py's mesh samples poorly, gives 8% of the conductivity.", "The grains' walls are taken to scatter every phonon. The conductivity in grains includes 0.31 W/(m K) of tunnelling, which was calculated again with the walls' scattering added to the modes' widths. The values by axis within one grain include tunnelling.", "Tunnelling isn't calculated again for the mean values without four-phonon scattering and with one isotope of each element, but is held at 0.31 W/(m K).", "By the fitted force constants, the lowest optical mode at Γ is 99 cm⁻¹, with 100% of its kinetic energy on F (52% on F1 and 35% on F3); and the lowest mode of the waves that double the cell, at q = (0, 1/2, 0), is 36 cm⁻¹, moving the atoms mostly along a, with 44% of its kinetic energy on Ag, 37% on F (13% on F1 and 13% on F2) and 20% on Mn. Under 40 cm⁻¹ the fit can be off by tens of cm⁻¹, and can hide a weak instability. A mode can be low because its atoms are heavy, so these shares needn't show which atom is held most loosely.", "A separate calculation of its harmonic spectrum, by frozen waves, found no imaginary mode at its own wavevectors.", "The remaining notes are on the crystal's structure and ground state.", "The crystal has moments on Ag, which has no U, and in our tests on such compounds the gap in r²SCAN+U was typically a third of HSE06's."]}, "run_times": {"this_property": ["Drawing of randomly displaced supercells: 2 s on 4 vCPUs (AMD EPYC).", "r²SCAN+U single point, 156 runs (spin-polarised): from 9 s (24 atoms, 24 k-points) to 34 s (40 atoms, 3×3×3 k-mesh) on 16 vCPUs (AMD EPYC), summing to 40 min.", "r²SCAN+U single point, 26 runs (24 atoms, spin-polarised): from 16 s (12 k-points) to 27 s (18 k-points) on 4 vCPUs (AMD EPYC), summing to 9.8 min.", "PBEsol+U single point, 4 runs (8 atoms, spin-polarised): from 7 s (48 k-points, light settings) to 10 s (100 k-points) on 4 vCPUs, summing to 34 s.", "PBEsol+U single point (8 atoms, 392 k-points, spin-polarised): 10 s on 16 vCPUs (AMD EPYC).", "PBEsol+U search for the lowest filling of the orbitals, 2 runs (8 atoms, 3×3×3 k-mesh, spin-polarised, light settings): 4 to 11 s each on 4 vCPUs.", "PBEsol+U relaxation (8 atoms, 100 k-points, spin-polarised, 7 steps): 13 s on 16 vCPUs (AMD EPYC).", "PBEsol+U single point with band energies, 2 runs (8 atoms, 392 k-points, spin-polarised): 13 s (bands at 29 k-points) and 16 s (bands at 316 k-points) on 16 vCPUs (AMD EPYC).", "PBEsol+U DFPT permittivity and Born charges with their ground state (8 atoms, 240 k-points, further k-points of its own for the field's response, spin-polarised): 40 s on 16 vCPUs (AMD EPYC).", "phono3py and FourPhonon, phonon Boltzmann transport with three-phonon scattering and randomly sampled four-phonon processes, after a fit of force constants to given forces (8 atoms, 1,331 three-phonon q-points): 14 min on 16 vCPUs (AMD EPYC).", "Together these used 15 vCPU-hours."]}}